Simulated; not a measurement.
{"formula": "LaCo3Zn2", "space_group": "P6/mmm", "property": "orbital make-up of the electronic states", "method": {"name": "r²SCAN, with Löwdin's projections of the states", "program": "our DFT code", "known_error": "In our tests on 61 crystals, our DFT code and VASP agreed within 0.05 eV on a centre and 1 point on a share nine times in ten, but another choice of orbitals often changes a share by 10 to 60% of itself, and typically moves a centre by 0.1 eV, or by 0.3 for an early metal's d and 0.7 for a metal's p."}, "notes": ["Our DFT code projects the states on free atoms' orbitals, made orthogonal by Löwdin's method, and our own script averages over energy, so counts and shares are approximate.", "A shell's centre is the mean energy of the middle 80% of its filled states, over all its element's atoms, and its marks are the means around their 10% and 90% points. Its count includes its share of the bonds, so a formally empty shell has one too.", "In our tests against measurement (in arXiv:1505.05245 and arXiv:2007.11150), r²SCAN put the d states of Zn and Cd 1.6 to 3.2 eV too high.", "Energies are from the Fermi level, and states are counted down to −12 eV, or −17 for La 5d and Zn 3d. A shell may have gaps between its marks, so its centre is a mean and needn't be a level. Weight in a distant band can pull a mark far out, and the centre too.", "Densities of states are of both spins, and are converged to about 5%, except beside narrow peaks and in dips. Those at the Fermi level are averaged over about 0.1 eV, so beside a steep edge they take in its tail.", "The rest of the states lies in shells that aren't named, such as most elements' outer s, or in no orbital, as between the atoms. Most metals' empty p shells aren't projected on, so their neighbours' counts and shares take in part of that weight.", "The d shell of La is wide enough to take in part of the neighbours' states, so its weight in the filled states and at the Fermi level can be too high.", "The f shell of La is empty in the free atom, so its count is mixed in from other states, and its weight in the filled states and at the Fermi level depends much on the projection.", "The remaining notes are on the crystal's structure and ground state.", "r²SCAN puts the magnetic metals Cr, Fe and Co too low in energy beside many of their compounds, so one that has been made can seem unstable, most of all where that element is among its competing phases.", "r²SCAN can give a metal moments that are too large, or that the real one lacks, and can choose the wrong order."], "values": {"filled_shells": {"La 5d": {"electrons_per_atom": 2.8, "centre_eV": -2.72, "lower_mark_eV": -6.3, "upper_mark_eV": -0.5}, "La 4f": {"electrons_per_atom": 0.2, "centre_eV": -1.65, "lower_mark_eV": -4.9, "upper_mark_eV": -0.3}, "Co 3d": {"electrons_per_atom": 7.8, "centre_eV": -2.32, "lower_mark_eV": -3.8, "upper_mark_eV": -0.9}, "Zn 3d": {"electrons_per_atom": 9.9, "centre_eV": -7.61, "lower_mark_eV": -7.8, "upper_mark_eV": -7.3}}, "states_at_the_fermi_level_per_eV_per_atom": 0.41, "mean_states_per_eV_per_atom_in_ranges_from_the_fermi_level": {"−1.5 to 0 eV": 0.85, "−0.3 to 0 eV": 0.6, "0 to 0.3 eV": 0.44, "0 to 1.5 eV": 0.79}, "shares_at_the_fermi_level_percent": {"Co 3d": 44, "La 5d": 21, "La 4f": 3, "Zn 3d": 1, "the rest": 31}, "states_at_the_fermi_level_per_eV_per_atom_of_its_element": {"La 5d": 0.53, "La 4f": 0.079, "Co 3d": 0.36, "Zn 3d": 0.008}}, "structure": {"cell": {"a": 5.128, "c": 4.139}, "sites": [["La", "1a", 0, 0, 0], ["Co", "3g", 0.5, 0, 0.5], ["Zn", "2c", "1/3", "2/3", 0]], "relaxed_in": "r²SCAN", "starting_structure": "a calculated one from the Alexandria database"}, "ground_state": {"method": "r²SCAN", "program": "our DFT code", "energy_above_hull_meV_per_atom": 99, "magnetic_order": "ferromagnetic"}, "notes_on_the_results": {"notes": ["Within 1.5 eV of the Fermi level the density of states, per eV and atom and averaged over about 0.1 eV, is highest (1.45) at the lower end of that range. Within 1.5 eV of the Fermi level it is lowest (0.41) at +0.05 eV."]}, "run_times": {"this_property": ["Our DFT code, r²SCAN single point with density of states (6 atoms, 576 k-points, 3,600-point k-mesh for the density of states, spin-polarised): 19 s on 16 vCPUs (AMD EPYC)."]}}